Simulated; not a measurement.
{"formula": "Zr2BiP", "space_group": "R3m", "property": "electric field gradients and quadrupole couplings", "method": {"name": "r²SCAN", "program": "dft", "known_error": "In our tests on 74 crystals, 83 quadrupole couplings of various elements lay typically 10% from the measured ones, and within 25% four times in five, though small ones can be far off."}, "notes": ["The gradients are for atoms at rest. Vzz is the tensor's principal value of largest size. A coupling is the size of eQVzz/h, for the isotope's tabulated quadrupole moment Q (Stone, IAEA, INDC(NDS)-0833, 2021, and for Bi arXiv:2503.19488). A site's number counts its element's sites in the structure's order. The gradients are calculated with harder PAW data than usual, which can change the gradients at elements other than Bi by about a tenth.", "Spin–orbit coupling is left out, which can move the gradients at and beside Bi. In our tests it moved some heavy elements' by next to nothing, and Bi's in Bi₂Se₃ by over half."], "caution": "Some of these results are doubtful; see the notes after them.", "structure": {"cell": {"a": 3.842, "c": 20.674}, "sites": [["Zr", "3a", 0, 0, 0], ["Zr", "3a", 0, 0, 0.2012], ["Bi", "3a", 0, 0, 0.4333], ["P", "3a", 0, 0, 0.6018]], "relaxed_in": "r²SCAN", "starting_structure": "a calculated one from the Alexandria database"}, "values": {"sites": {"Zr1": {"Vzz_1e21_V_per_m2": -0.26, "asymmetry": 0.0, "isotope": "91Zr", "quadrupole_coupling_size_MHz": 1.1, "highest_NQR_line_MHz": 0.329}, "Zr2": {"Vzz_1e21_V_per_m2": -0.51, "asymmetry": 0.0, "isotope": "91Zr", "quadrupole_coupling_size_MHz": 2.15, "highest_NQR_line_MHz": 0.645}, "Bi": {"Vzz_1e21_V_per_m2": -9.85, "asymmetry": 0.0, "Vzz_axis": "along c", "isotope": "209Bi", "quadrupole_coupling_size_MHz": 101, "highest_NQR_line_MHz": 16.8}, "P": {"Vzz_1e21_V_per_m2": 0.39, "asymmetry": 0.0}}}, "ground_state": {"method": "r²SCAN", "program": "dft", "energy_above_hull_meV_per_atom": 44, "magnetic_order": "none"}, "notes_on_the_results": {"notes": ["By Löwdin's projections, Bi's p orbital along the axis of Vzz holds 1.26 electrons, and the two across it 1.20 each on average. These counts move charge from anions to cations, so they compare only between sites with like neighbours, and to about 0.03 electron. In our tests an imbalance of under 0.2 electron followed the gradient poorly.", "At Zr1, Zr2 and P, a coarser mesh of k-points may change the gradient by up to a quarter, or by 0.04 × 10²¹ V/m² where it is small.", "The remaining notes are on the crystal's structure and ground state.", "The crystal lies 44 meV per atom above another structure of this formula, one built by analogy with a form of Zr₂SbP, in space group P6_3/mmc."]}, "run_times": {"this_property": ["r²SCAN single point with electric field gradients (4 atoms, 13,500 k-points, 800 eV cutoff): 50 s on 16 vCPUs (AMD EPYC).", "r²SCAN single point with electric field gradients (4 atoms, 4,624 k-points, 800 eV cutoff): 75 s on 4 vCPUs (AMD EPYC).", "r²SCAN single point (4 atoms, 2,916 k-points): 31 s on 4 vCPUs (AMD EPYC).", "Together these used 20 vCPU-minutes."]}}